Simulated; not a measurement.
{"formula": "K3Na3PbCl8", "space_group": "R-3m", "property": "orbital make-up of the electronic states", "method": {"name": "r²SCAN+rVV10, with Löwdin's projections of the states", "program": "our DFT code", "known_error": "In our tests on 61 crystals, our DFT code and VASP agreed within 0.05 eV on a centre and 1 point on a share nine times in ten, but another choice of orbitals often changes a share by 10 to 60% of itself, and typically moves a centre by 0.1 eV, or by 0.3 for an early metal's d and 0.7 for a metal's p."}, "notes": ["Our DFT code projects the states on free atoms' orbitals, made orthogonal by Löwdin's method, and our own script averages over energy, so counts and shares are approximate.", "A shell's centre is the mean energy of the middle 80% of its filled states, over all its element's atoms, and its marks are the means around their 10% and 90% points. Its count includes its share of the bonds, so a formally empty shell has one too.", "Energies are from the valence-band top, and states are counted down to −17 eV. A shell may have gaps between its marks, so its centre is a mean and needn't be a level. Weight in a distant band can pull a mark far out, and the centre too.", "The shares of the highest filled and the lowest empty state are means over any states that are degenerate with them. Those within 0.3 eV can differ, since a flatter band nearby can outweigh that state.", "The rest of the states lies in shells that aren't named, such as most elements' outer s, or in no orbital, as between the atoms. Most metals' empty p shells aren't projected on, so their neighbours' counts and shares take in part of that weight.", "These states are calculated without spin–orbit coupling, which would split Pb 6p.", "The remaining notes are on the crystal's structure and ground state.", "Without spin–orbit coupling, the gap in r²SCAN+rVV10 of a halide of Tl or Pb is typically about 10% too narrow.", "With spin–orbit coupling a gap in r²SCAN+rVV10 is usually too narrow, so it needn't be nearer the real one than the gap without."], "structure": {"cell": {"a": 8.216, "c": 21.304}, "sites": [["K", "9d", 0.5, 0, 0.5], ["Na", "9e", 0.5, 0, 0], ["Pb", "3a", 0, 0, 0], ["Cl", "6c", 0, 0, 0.2598], ["Cl", "18h", 0.1689, 0.8311, 0.0743]], "relaxed_in": "r²SCAN+rVV10", "starting_structure": "a calculated one from the Alexandria database"}, "values": {"filled_shells": {"K 3p": {"electrons_per_atom": 6.0, "centre_eV": -12.01, "lower_mark_eV": -12.1, "upper_mark_eV": -11.9}, "Pb 6s": {"electrons_per_atom": 1.9, "centre_eV": -5.79, "lower_mark_eV": -7.3, "upper_mark_eV": -0.1}, "Pb 6p": {"electrons_per_atom": 1.3, "centre_eV": null, "lower_mark_eV": null, "upper_mark_eV": -2.2}, "Cl 3p": {"electrons_per_atom": 5.7, "centre_eV": -1.73, "lower_mark_eV": -2.6, "upper_mark_eV": -1.2}}, "shares_within_0.3_eV_of_the_valence_band_top_percent": {"Cl 3p": 78, "Pb 6s": 21, "the rest": 1}, "shares_within_0.3_eV_of_the_conduction_band_bottom_percent": {"Pb 6p": 63, "Cl 3p": 16, "the rest": 21}, "shares_of_the_highest_filled_state_percent": {"Cl 3p": 78, "Pb 6s": 21, "the rest": 1}, "shares_of_the_lowest_empty_state_percent": {"Pb 6p": 59, "Cl 3p": 15, "the rest": 26}}, "ground_state": {"method": "r²SCAN+rVV10", "program": "our DFT code", "energy_above_hull_meV_per_atom": 37, "magnetic_order": "none"}, "notes_on_the_results": {"notes": ["Part of Pb 6p lies far down, among the s bands, which pull its lower mark down to −14.0 eV, and can pull its centre too, which comes out at −4.11 eV, so neither is given as a value.", "The highest energy at which K 3p holds most of the states is −11.82 eV, and the next band begins 5.00 eV above that."]}, "run_times": {"this_property": ["Our DFT code, r²SCAN+rVV10 single point with density of states (15 atoms, 4×4×4 k-mesh, 9×9×9 k-mesh for the density of states): 32 s on 16 vCPUs (Intel Xeon)."]}}